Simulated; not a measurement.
{"formula": "LiNO2·H2O", "space_group": "P2_1/c", "property": "dielectric response", "method": {"name": "r²SCAN perturbation theory for the field, and r²SCAN+rVV10 finite displacements for the vibrations, at 0 K", "program": "dft"}, "notes": ["Harmonic stretches of bonds to H lie several per cent above the real ones.", "Any group that turns in the real crystal, and would add to the static permittivity, is held here in one orientation.", "The indices and the reflectance, at normal incidence, hold well below the gap and above the vibrations, and the polarisability is by Clausius and Mossotti's relation. A single permittivity is a mean over directions, and the single index and the reflectance follow from the mean electronic permittivity. The principal indices are listed lowest first, and the birefringence is their spread.", "Tensors have x along a and y in the plane of a and b, and a Born tensor is that of the atom at its site's listed position, with a row for each direction of the field. An element's sites are numbered in the structure's order.", "The listed frequencies are harmonic, at Γ and transverse, with each degenerate set given once. Stability away from Γ wasn't calculated.", "The remaining notes are on the crystal's structure and ground state.", "The gap in r²SCAN+rVV10 is typically 20 to 30% too narrow, by our tests."], "caution": "Some of these results are doubtful; see the notes after them.", "values": {"static_permittivity": 4.01, "electronic_permittivity": 2.2, "ionic_permittivity": 1.8, "refractive_index": 1.48, "principal_refractive_indices": [1.387, 1.478, 1.583], "birefringence": 0.196, "reflectance_below_the_gap": 0.038, "electronic_polarisability_Å3_per_formula_unit": 4.68, "static_permittivity_tensor": [[3.57, 0, -0.02], [0, 4.69, 0], [-0.02, 0, 3.76]], "electronic_permittivity_tensor": [[1.93, 0, -0.04], [0, 2.5, 0], [-0.04, 0, 2.18]], "born_charges_e": [{"site": "Li", "mean": 1.01, "tensor": [[0.99, 0.11, -0.06], [0.04, 0.98, -0.16], [-0.03, -0.01, 1.05]]}, {"site": "N", "mean": 0.88, "tensor": [[0.35, -0.7, -0.13], [-0.87, 2.17, 0.34], [-0.17, 0.23, 0.11]]}, {"site": "H1", "mean": 0.68, "tensor": [[0.37, 0.06, 0.01], [0.08, 1.31, 0.31], [0.02, 0.21, 0.36]]}, {"site": "H2", "mean": 0.63, "tensor": [[0.34, -0.03, -0.02], [0.01, 0.35, 0.22], [-0.01, 0.24, 1.21]]}, {"site": "O1", "mean": -1.01, "tensor": [[-0.54, 0.39, -0.15], [0.35, -1.81, 0.58], [0.08, -0.04, -0.68]]}, {"site": "O2", "mean": -1.0, "tensor": [[-0.57, 0.31, 0.31], [0.59, -1.69, -0.73], [0.12, -0.01, -0.74]]}, {"site": "O3", "mean": -1.18, "tensor": [[-0.94, 0.02, 0.03], [-0.04, -1.3, -0.27], [-0.02, -0.22, -1.32]]}], "infrared_active_frequencies_cm-1": [61, 80, 88, 122, 128, 146, 152, 184, 197, 207, 234, 276, 281, 313, 319, 380, 393, 423, 438, 448, 455, 757, 769, 780, 780, 850, 850, 876, 878, 1296, 1365, 1387, 1392, 1646, 1646, 3306, 3313, 3365, 3444], "permittivity_that_each_adds": [0.0, 0.05, 0.01, 0.04, 0.09, 0.03, 0.04, 0.06, 0.02, 0.07, 0.09, 0.01, 0.05, 0.17, 0.09, 0.1, 0.02, 0.23, 0.09, 0.1, 0.0, 0.04, 0.04, 0.1, 0.0, 0.0, 0.0, 0.01, 0.0, 0.13, 0.01, 0.0, 0.01, 0.0, 0.0, 0.03, 0.0, 0.04, 0.01], "other_optical_frequencies_cm-1": [34, 62, 71, 87, 87, 92, 114, 132, 150, 153, 160, 186, 229, 233, 253, 258, 280, 294, 380, 399, 424, 441, 448, 472, 758, 778, 778, 779, 856, 858, 877, 883, 1351, 1381, 1387, 1388, 1687, 1688, 3295, 3296, 3330, 3343], "highest_polar_longitudinal_frequency_cm-1": 3473}, "structure": {"cell": {"a": 3.236, "b": 14.029, "c": 6.398, "beta": 109.63}, "sites": [["Li", "4e", 0.1178, 0.1652, 0.3577], ["N", "4e", 0.2474, 0.1395, 0.7703], ["H", "4e", 0.429, 0.5369, 0.2412], ["H", "4e", 0.5808, 0.6146, 0.434], ["O", "4e", 0.1035, 0.2174, 0.6776], ["O", "4e", 0.3148, 0.0782, 0.6438], ["O", "4e", 0.4654, 0.6058, 0.2717]], "relaxed_in": "r²SCAN+rVV10", "starting_structure": "a measured one from the Crystallography Open Database"}, "ground_state": {"method": "r²SCAN+rVV10", "program": "dft", "energy_above_hull_meV_per_atom": 78, "magnetic_order": "none"}, "notes_on_the_results": {"notes": ["Light that passes straight through the layers has indices of 1.387 and 1.478, which differ by 0.091.", "For a field straight across the layers the static permittivity is 4.69. Of the 1.80 that the ions add to the mean permittivity, 0.23 comes from the vibration at 423 cm⁻¹ (kinetic energy 83% Li and 15% O) and 0.17 from that at 313 cm⁻¹ (83% O). The polar vibrations' mean frequency, weighted by what each adds and taken over inverse squares, is 267 cm⁻¹. That leaves out those under 122 cm⁻¹, which together add only 0.06.", "The lowest optical vibration's kinetic energy is 71% O, 17% N and 10% Li, and the highest one's 93% H.", "The lowest vibration at Γ, at 34 cm⁻¹, is too near zero to tell whether the crystal would distort.", "The structure's symmetry forbids piezoelectricity.", "The remaining notes are on the crystal's structure and ground state.", "Its volume ends 7% smaller than in the measured structure from which it began. The calculation leaves out thermal and zero-point expansion."], "on_the_method": {"known_error": "In our tests against measurements, in r²SCAN, electronic permittivities of main-group and closed-shell compounds were typically 4% too high (65 crystals), and static ones under 20 were 4% off (85, mostly measured at room temperature), but no tested crystal was molecular or hydrogen-bonded."}}, "run_times": {"this_property": ["r²SCAN+rVV10 finite-difference Γ-point phonons with their ground state (28 atoms, 36 k-points): 3.3 min on 16 vCPUs (AMD EPYC).", "r²SCAN DFPT permittivity and Born charges with their ground state (28 atoms, 36 k-points, further k-points of its own for the field's response): 14 s on 16 vCPUs (AMD EPYC).", "Together these used 56 vCPU-minutes."]}}